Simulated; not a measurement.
{"formula": "Zr3ZnIn2", "space_group": "P4/mmm", "property": "surface energy and work function", "of": {"face": "(0 0 1)", "terminations": ["Zr, with Zn at 1.88 Å beneath it as cut", "In, with Zr at 2.23 Å and In at 4.46 Å beneath it as cut"]}, "method": {"name": "r²SCAN on a slab", "program": "dft", "known_error": "In our r²SCAN tests, work functions were 0.2 eV too low on average and up to 0.7 (37 faces of 16 crystals), and five elements' mean surface energies within 21% of measurement; compounds' are untested."}, "notes": ["The surface stress is rough: in our test on one face of a metal, it went from 0.8 to 1.9 N/m with the mesh and the thickness.", "The cut breaks 41.0 Zr–In (3.16 Å) bonds per nm², for the two new faces together.", "The slab's two sides differ, so its energy and stress are their means, and any pair of numbers is in the order of the terminations.", "The slab is bare and stoichiometric. A learned potential (PET-OMat) chose its cut and starting positions, from which r²SCAN relaxed it, with its middle held. A reconstruction may have been missed, and no other thickness was tried."], "structure": {"cell": {"a": 3.122, "c": 12.753}, "sites": [["Zr", "1a", 0, 0, 0], ["Zr", "2g", 0, 0, 0.3528], ["Zn", "1d", 0.5, 0.5, 0.5], ["In", "2h", 0.5, 0.5, 0.175]], "relaxed_in": "r²SCAN", "starting_structure": "a calculated one from the Alexandria database", "slab": {"atoms": 6, "thickness_A": 12.8, "surface_cell": {"a": 3.12, "b": 3.12, "gamma": 90.0}}}, "values": {"mean_surface_energy_J_per_m2": 1.82, "work_function_eV": [4.01, 4.1], "mean_tensile_surface_stress_averaged_over_directions_N_per_m": 1.1, "outer_atoms_move_out_from_slab_middle_A": [{"Zr": -0.04}, {"In": -0.07}]}, "ground_state": {"method": "r²SCAN", "program": "dft", "energy_above_hull_meV_per_atom": 22, "magnetic_order": "none"}, "run_times": {"this_property": ["The learned potential PET-OMat, first guess at the structure, which DFT may not use (6 atoms): 6 s on 4 vCPUs (AMD EPYC).", "The learned potential PET-OMat, screening and relaxations of candidate slabs, 3 runs (at most 112 atoms): from 20 s (1 face) to 2.5 min (14 faces) on 16 vCPUs (AMD EPYC), summing to 3.8 min.", "r²SCAN relaxation in a fixed cell, 3 runs (cell with vacuum): from 47 s (30 atoms, 36 k-points, 5 steps) to 2.0 min (60 atoms, 24 k-points, 6 steps) on 16 vCPUs (Intel Xeon), summing to 4.0 min.", "r²SCAN relaxation in a fixed cell (6 atoms, 144 k-points, cell with vacuum, 4 steps): 31 s on 4 vCPUs (Intel Xeon).", "r²SCAN single point, 4 runs: from 11 s (12 atoms, 1,134 k-points) to 69 s (30 atoms, 72 k-points, cell with vacuum) on 16 vCPUs, summing to 3.0 min.", "r²SCAN single point, 4 runs (6 atoms): from 33 s (1,944 k-points) to 81 s (1,872 k-points) on 4 vCPUs (Intel Xeon), summing to 3.3 min.", "Together these used 3.1 vCPU-hours.", "These runs were for 4 cuts of its faces together."]}}